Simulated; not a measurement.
{"formula": "Sc6MnSn2", "space_group": "P-62m", "property": "magnetocrystalline anisotropy and orbital moments", "method": {"name": "r²SCAN with spin–orbit coupling, in the projected form, by second variation, summed by tetrahedra", "program": "dft", "known_error": "On 20 ferromagnetic metals in our tests, given their measured structures and orders, it had the measured easy direction for 16 and the anisotropy constant within a factor of two for 10, but another order can reverse its sign. r²SCAN has no unique form for spins that can tilt. On 60 random magnets with small cells, in the DFT code but with smearing, older PAW data and coarser k-meshes, the spin–orbit part in its multicollinear form, which we trust less, differed from the projected form's by a median of 21%, and had the other sign for 6. In the projected form, second variation came within 10% of self-consistent runs for 56 of the 58 of those that had both."}, "notes": ["The anisotropy is for 0 K, and includes the dipolar energy. We haven't tested the orbital moments against measurements.", "An element's sites are numbered as they come in the structure.", "The remaining notes are on the crystal's structure and ground state.", "r²SCAN can give a metal moments that are too large, or that the real one lacks, and can choose the wrong order."], "structure": {"cell": {"a": 7.732, "c": 3.997}, "sites": [["Sc", "3f", 0.4013, 0, 0], ["Sc", "3g", 0.757, 0, 0.5], ["Mn", "1a", 0, 0, 0], ["Sn", "2d", "1/3", "2/3", 0.5]], "relaxed_in": "r²SCAN", "starting_structure": "a calculated one from the Alexandria database"}, "values": {"anisotropy_constant_MJ_per_m3": -0.025, "anisotropy_energy_meV_per_magnetic_atom": -0.032, "easy_plane_at_right_angles_to": "c", "direction_is_clear_of_the_k_point_error": false, "orbital_moments_μB": {"spins along c": {"Sc1": -0.007, "Sc2": -0.002, "Mn": 0.011}, "spins along a": {"Sc1": 0.0, "Sc2": -0.006, "Mn": 0.009}}}, "ground_state": {"method": "r²SCAN", "program": "dft", "energy_above_hull_meV_per_atom": 16, "magnetic_order": "ferrimagnetic"}, "notes_on_the_results": {"notes": ["Spin–orbit coupling is added to the collinear state by second variation. In r²SCAN the spin moments within atomic spheres are Sc1 0.37, Sc2 0.35, Mn −3.52, Sn −0.05 μB. The magnetic atoms are taken to be those of Mn.", "The spins come out lying in the plane at right angles to c. Along c they cost 0.0319 meV per magnetic atom more, so K = −0.0247 MJ/m³, to within about 0.0146 from the k-points and how they are summed. K is too near its error, so which direction is easier isn't settled.", "In meV per magnetic atom, the energy along a less that along c is made of −0.0085 from spin–orbit coupling in second variation with smearing, −0.0378 from removing the smearing and +0.0144 from the dipolar fields between the atoms (without a sample's shape). Half the change in each element's spin–orbit energy is Sc +0.0145, Mn −0.0160, Sn −0.0056. That splits what two elements cause together equally between them, and would add up to the first part if second order were exact. The shares leave out what removing the smearing adds, so they are at best a rough guide to which element causes the anisotropy.", "Orbital moments are means over a site's atoms, projected on orthogonalised (Löwdin) atomic orbitals, in second variation, and positive where parallel to the atom's spin.", "The dipolar part is summed over the spin density of the run without spin–orbit coupling. It leaves out each atom's field on itself, taking an atom to be all the points that lie nearest to it. With touching spheres as the atoms, it would be +0.009 meV per magnetic atom, in place of +0.014.", "In its projected form, r²SCAN sees the spin density only along the direction that is being tested, so a tilt of the spins away from that direction has no exchange field.", "The finest k-mesh has 2,000 points. The directions' energies are summed on it by tetrahedra, which have no smearing but converge more slowly with the k-mesh. The density, the spin and orbital moments and the elements' shares have a Gaussian smearing of 0.1 eV. The PAW data and the cutoff, of 528 eV, are the defaults of the DFT code."]}, "run_times": {"this_property": ["r²SCAN single point (9 atoms, 250 k-points, spin-polarised): 33 s on 4 vCPUs (Intel Xeon).", "NumPy and SciPy, dipolar sum over the spin density: 5 s on 4 vCPUs (Intel Xeon).", "r²SCAN single point with force-theorem magnetic anisotropy, continued from the converged state (9 atoms, 250 k-points, 2,000-point k-mesh for the non-self-consistent bands, spin-polarised): 3.1 min on 4 vCPUs (Intel Xeon).", "Together these used 15 vCPU-minutes."]}}